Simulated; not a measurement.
{"formula": "Ba2Rh2SnSi", "space_group": "P4mm", "property": "Mössbauer parameters", "of": {"nucleus": "119Sn"}, "method": {"name": "r²SCAN+rVV10", "program": "dft", "known_error": "In our tests its isomer shifts missed 27 measured ones by 0.12 mm/s on average, and its splittings were typically a quarter off, and too large for tin(II)."}, "notes": ["The parameters are for atoms at rest. Velocities are for the γ ray of 23.87 keV. The splitting has the sign of eQVzz, for the excited level's tabulated quadrupole moment Q of −132 mb (Stone, IAEA, INDC(NDS)-0833, 2021).", "The hyperfine field rests on the calculated magnetic order, leaves out its orbital and dipolar parts, and isn't given as a value. At Sb in Pd₂MnSb it was 15% too large (Phys. Rev. C 13, OSTI 7362589).", "The isomer shift is against CaSnO₃ or SnO₂, from the density at the nucleus by a straight line that is fitted to the measured shifts of 27 sites. How well it ranks similar crystals hasn't been tested.", "Spin–orbit coupling is left out, which can move the gradients at and beside Sn. In our tests it moved some heavy elements' by next to nothing, and Bi's in Bi₂Se₃ by over half.", "The gradients are those of the magnetic state, whose order, uneven filling of the orbitals or slight distortion can give a site a gradient or an asymmetry that the structure's symmetry forbids.", "The remaining notes are on the crystal's structure and ground state.", "r²SCAN+rVV10 can give a metal moments that are too large, or that the real one lacks, and can choose the wrong order."], "caution": "The crystal's structure or ground state is in some doubt; see the notes after the results.", "structure": {"cell": {"a": 4.241, "c": 9.832}, "sites": [["Ba", "1a", 0, 0, 0], ["Ba", "1b", 0.5, 0.5, 0.4], ["Rh", "2c", 0.5, 0, 0.7249], ["Sn", "1a", 0, 0, 0.5678], ["Si", "1b", 0.5, 0.5, 0.8297]], "relaxed_in": "r²SCAN+rVV10", "starting_structure": "a calculated one from the Open Quantum Materials Database"}, "values": {"sites": {"Sn": {"isomer_shift_mm_per_s": 1.88, "quadrupole_splitting_mm_per_s": 0.43, "Vzz_1e21_V_per_m2": -5.24, "asymmetry": 0, "Vzz_axis": "along c", "contact_hyperfine_field_T": null}}}, "ground_state": {"method": "r²SCAN+rVV10", "program": "dft", "energy_above_hull_meV_per_atom": 78, "magnetic_order": "ferromagnetic", "kind_of_order_is_decided_in_this_method": false}, "notes_on_the_results": {"notes": ["At Sn the calculation gives a contact hyperfine field of +9.3 T, counted as positive along the crystal's net spin moment.", "By Löwdin's projections, Sn's valence shell holds 1.35 s and 2.80 p electrons, of which the p orbital along the axis of Vzz holds 1.01 electrons, and the two across it 0.90 each on average. These counts move charge from anions to cations, so they compare only between sites with like neighbours, and to about 0.03 electron. In our tests an imbalance of under 0.2 electron followed the gradient poorly. In a few test crystals an s electron was worth about +3.6 mm/s of shift, and a p electron −0.4.", "The remaining notes are on the crystal's structure and ground state.", "The magnetic order is undecided, since a rougher run with opposed spins, which are slight within the atomic spheres, ended near or below parallel spins and wasn't followed up."]}, "run_times": {"this_property": ["r²SCAN+rVV10 single point with electric field gradients, 2 runs (6 atoms, spin-polarised): 29 s (1,024 k-points) and 75 s (2,250 k-points) on 16 vCPUs (AMD EPYC).", "r²SCAN+rVV10 single point (6 atoms, 486 k-points, spin-polarised): 2.1 min on 4 vCPUs (AMD EPYC).", "Together these used 36 vCPU-minutes."]}}